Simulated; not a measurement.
{"formula": "YPdPtZn", "space_group": "R3m", "property": "Bader charges", "method": {"name": "r²SCAN, with Bader's analysis of the density", "program": "our DFT code", "known_error": "In our tests on over 100 crystals, our DFT code's and VASP's mean charges of an element differed by 0.01 e in the median, and by about 0.3 e at most, in perchlorates, where our DFT code's match a calculation with all the electrons."}, "notes": ["A Bader charge is not an oxidation state: in a salt it's usually smaller, and in an alloy it also counts how the atoms share the space.", "Our own script averages the atoms' charges, and gives any maximum of the density on a bond between two like atoms of a non-metal or metalloid to those atoms.", "Electrons between the atoms, as in an electride, count as an atom's unless the density has a maximum there.", "The values leave out spin–orbit coupling."], "values": {"mean_charges_e": {"Y": 1.8, "Pd": -0.8, "Pt": -1.34, "Zn": 0.34}, "mean_basin_volumes_Å3": {"Y": 14.8, "Pd": 21.3, "Pt": 24.8, "Zn": 13.8}}, "structure": {"cell": {"a": 4.373, "c": 13.528}, "sites": [["Y", "3a", 0, 0, 0], ["Pd", "3a", 0, 0, 0.2146], ["Pt", "3a", 0, 0, 0.7834], ["Zn", "3a", 0, 0, 0.4935]], "relaxed_in": "r²SCAN", "starting_structure": "a calculated one from the Alexandria database"}, "ground_state": {"method": "r²SCAN", "program": "our DFT code", "energy_above_hull_meV_per_atom": 81, "magnetic_order": "none"}, "run_times": {"this_property": ["Our DFT code, r²SCAN single point with Bader charges (4 atoms, 2,700 k-points): 46 s on 4 vCPUs (Intel Xeon)."]}}